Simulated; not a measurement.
{"formula": "SrBi2SnO6", "space_group": "R3", "property": "elastic stiffness", "method": {"name": "r²SCAN, from the stresses under strains of about 1% with the atoms relaxed, at 0 K", "program": "dft", "known_error": "In our tests of r²SCAN on semiconductors and insulators without moments, the bulk modulus was typically 6% from the measured one (167 crystals), and the shear modulus 4%, mostly too high (57)."}, "notes": ["The constants are the independent ones, in Voigt's notation, with x along a and y in the plane of a and b.", "The values leave out spin–orbit coupling.", "The remaining notes are on the crystal's structure and ground state.", "With spin–orbit coupling a gap in r²SCAN is usually too narrow, so it needn't be nearer the real one than the gap without."], "values": {"bulk_modulus_GPa": null, "shear_modulus_GPa": null, "young_modulus_GPa": null, "poisson_ratio": null, "elastically_stable": false, "elastic_constants_GPa": {"C11": 117, "C12": 125, "C13": 38.3, "C33": 85.3, "C44": 19.9, "C14": -6.3, "C15": -24.9}, "density_g_per_cm3": 7.65}, "structure": {"cell": {"a": 6.002, "c": 15.032}, "sites": [["Sr", "3a", 0, 0, 0], ["Bi", "3a", 0, 0, 0.2215], ["Bi", "3a", 0, 0, 0.7227], ["Sn", "3a", 0, 0, 0.5153], ["O", "9b", 0.0041, 0.4045, 0.7881], ["O", "9b", 0.0768, 0.6665, 0.281]], "relaxed_in": "r²SCAN", "starting_structure": "a calculated one from the Alexandria database"}, "ground_state": {"method": "r²SCAN", "program": "dft", "energy_above_hull_meV_per_atom": 87, "magnetic_order": "none"}, "notes_on_the_results": {"notes": ["The crystal is mechanically unstable, and has no moduli: a strain in the proportions ε₄ = −0.6, ε₅ = 0.2, ε₆ = 1 lowers its energy.", "The remaining notes are on the crystal's structure and ground state.", "Without spin–orbit coupling, a wide gap in r²SCAN of an oxide of Bi is typically within about 10% of the measured edge of absorption."]}, "run_times": {"this_property": ["r²SCAN relaxation in a fixed cell for the elastic constants, 5 runs (10 atoms, 5×5×5 k-mesh): from 8 s (3 steps) to 24 s (6 steps) on 16 vCPUs (AMD EPYC), summing to 88 s."]}}